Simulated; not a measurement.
{"formula": "RbYSiO4", "space_group": "P2_1/m", "property": "relaxed structure and formation energy", "method": {"name": "r²SCAN", "program": "dft", "known_error": "On oxides and halides in our tests, it missed measured formation enthalpies by 0.07 eV per atom and volumes by 1% on average. Its competing phases and elements may have used any of our builds. Put on one zero, their energies agreed within 0.13 meV per atom in nine of ten, but about one magnetic run in fifty ended in another state."}, "notes": ["A learned potential took the relaxation's first steps, and DFT finished it. No distortion of lower symmetry was looked for, except any that an order of spins or orbitals brings, so the crystal may be unstable against one.", "The hull is built from a list of measured and predicted phases of these elements, in the same method. Most of those were relaxed by a learned potential and then loosely by DFT, which in a few left the potential's cell as it was.", "In our tests the cohesive energies of 22 transition metals missed by 0.4 eV per atom on average, and a compound carries its elements' errors in proportion.", "A label such as O1 counts that element's sites, in the structure's order.", "The formation energy is relative to bcc Rb, hcp Y (ferromagnetic in r²SCAN, unlike the real metal; the moments lower that metal by about 40 meV per Y atom), diamond Si and O₂ molecules.", "Our list of phases has no other structure of this formula, so none was compared.", "The gap in r²SCAN is typically 20 to 30% too narrow, by our tests."], "values": {"formation_energy_eV_per_atom": -3.131, "energy_above_hull_meV_per_atom": 29, "cohesive_energy_eV_per_atom": 6.12, "band_gap_eV": 5.31, "gap_is_direct": true, "least_direct_gap_eV": 5.31, "density_g_per_cm3": 3.93, "volume_Å3_per_atom": 16.07, "magnetic_order": "none", "dimensions_of_bonding": 3, "is_polar": false, "nearest_neighbours_Å": {"Si–O": 1.62, "Y–O": 2.27, "Rb–O": 2.81}, "neighbours": {"Rb": "8 O at 2.81 to 3.25 Å", "Y": "8 O (6 at 2.27 to 2.40 and 2 at 3.03 Å) and 2 Si at 2.87 and 2.93 Å [1 more O at 3.46 Å]", "Si": "4 O (1 at 1.62, 1 at 1.63 and 2 at 1.64 Å) [SiO₄ tetrahedron, angles 101 to 117°]", "O1": "1 Si at 1.62 Å, 1 Y at 2.31 Å and 3 Rb (1 at 2.94 and 2 at 3.00 Å)", "O2": "1 Si at 1.63 Å, 3 Y (1 at 2.27 and 2 at 3.03 Å) and 1 Rb at 2.81 Å", "O3": "1 Si at 1.64 Å, 2 Y at 2.27 and 2.40 Å and 2 Rb at 3.12 and 3.25 Å"}, "shortest_distances_of_other_pairs_Å": {"Rb–Si": 3.56, "Y–Y": 3.65, "Rb–Y": 3.76, "Rb–Rb": 3.88}, "lowest_mixture_of_other_formulas": [{"formula": "Y2SiO5", "space_group": "C2/c", "share_of_atoms": 0.571, "formation_energy_eV_per_atom": -3.656, "structure_is_from": "the Materials Project"}, {"formula": "Rb2SiO3", "space_group": "P2_1/c", "share_of_atoms": 0.429, "formation_energy_eV_per_atom": -2.498, "structure_is_from": "the Materials Project"}], "energy_above_that_mixture_meV_per_atom": 29}, "structure": {"cell": {"a": 5.554, "b": 5.612, "c": 7.566, "beta": 107.43}, "sites": [["Rb", "2e", 0.1962, 0.25, 0.4318], ["Y", "2e", 0.2803, 0.25, 0.9571], ["Si", "2e", 0.7384, 0.25, 0.8405], ["O", "2e", 0.9188, 0.25, 0.7077], ["O", "2e", 0.9291, 0.25, 0.0523], ["O", "4f", 0.4556, 0.5237, 0.1795]], "relaxed_in": "r²SCAN", "before_relaxation": {"source": "a calculated one from the Alexandria database", "space_group": "P2_1/m", "cell": {"a": 5.616, "b": 5.73, "c": 7.655, "beta": 107.16}, "sites": [["Rb", "2e", 0.1932, 0.25, 0.4296], ["Y", "2e", 0.2846, 0.25, 0.9585], ["Si", "2e", 0.7447, 0.25, 0.8429], ["O", "2e", 0.9253, 0.25, 0.71], ["O", "2e", 0.935, 0.25, 0.0537], ["O", "4f", 0.4502, 0.5263, 0.1766]]}}, "notes_on_the_results": {"notes": ["Through its 8 O, Y shares edges with 4 Y and 4 Si, and corners with 2 Y. Through its 4 O, Si shares edges with 4 Y. That count leaves out Rb.", "No moments survive from a start with parallel spins.", "The band gap is direct, at Γ."]}, "run_times": {"relaxation_and_ground_state": ["The learned potential PET-MAD, first guess at the structure, which DFT may not use (14 atoms): 20 s on 4 vCPUs (AMD EPYC).", "r²SCAN single point, 2 runs (14 atoms): 20 s (180 k-points) and 30 s (48 k-points, spin-polarised) on 4 vCPUs (Intel Xeon).", "r²SCAN relaxation (14 atoms, 48 k-points, 5 steps): 13 s on 16 vCPUs (Intel Xeon).", "r²SCAN single point with band energies (14 atoms, 48 k-points, bands at 102 k-points): 5 s on 16 vCPUs (AMD EPYC).", "r²SCAN single point with band energies (14 atoms, 48 k-points, bands at 5 k-points): 14 s on 4 vCPUs (Intel Xeon).", "Together these used 10 vCPU-minutes."]}}